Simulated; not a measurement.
{"material": "amorphous La₀.₆Al₀.₄O₁.₀₉N₀.₂₇ on GaN", "family": "amorphous insulators on GaN and silicon carbide", "design": {"channel": "GaN", "host": "La", "guest": "Al", "share": 0.4, "nitrogen": 0.2}, "what": "one periodic stack of amorphous La₀.₆Al₀.₄O₁.₀₉N₀.₂₇ and GaN(0001), with two interfaces", "formula": "Al18Ga120La28H18N134O57", "method": "Quenched from the melt with the learned potential PET-MAD, and partly relaxed in r²SCAN with the channel's inner planes held. The barriers use this stack's line-up, HSE06 edges for the channel, and dielectric-dependent PBE0 edges for the vibrating glass. The channel is two mirrored halves, whose backs are capped with hydrogen and face each other across a gap.", "check_against_measurements": {"summary": "Barriers for holes were compared with 18 photoemission values from three groups, mostly of simple oxides on GaN. A change of insulator within one group's values was 0.63 eV off, against 1.03 eV for predicting no change, but among the metal oxides alone it was hardly better than predicting no change. Barriers for electrons failed the same check (1.6 eV off, no better than no change), and oxynitrides, the interface's own dipole and the other properties are unchecked.", "properties": {"barrier for holes": {"bar": "missed, with an error in a change of 0.63 eV, where 0.5 was allowed and predicting no change gives 1.03", "least_change_taken_as_resolved": "0.65 eV"}}, "failed": {"barrier for electrons": "an error in a change of 1.63 eV, against a bar of 0.50 and 1.60 for predicting no change"}}, "known_limit": "Against 12 measured cases on GaN and SiC, ten of this method's conduction edges were within about 0.8 eV, as often high as low. MgO's was about 3 eV too low, and that of an oxide of Al and Ti 1.5 eV too high. So a change in the barrier for electrons between insulators was no better than predicting none.", "caveats": ["By our own rule, a cell is partly crystallised if its cations' strongest Bragg peak is over half a perfect crystal's. Glassy ones have 0.15 to 0.4 of it, and some lie between.", "The hybrid's gaps of these glasses can miss those of real films by about 2 eV either way. Silica's is 9.9 eV against a measured 8.9 (Afanas'ev and Stesmans, 2000), and MgO's barriers on GaN are 2.3 eV for holes and 0.1 for electrons, against a measured 1.2 and 2.8 (Supardan and colleagues, 2019)."], "against_photoemission": "This very pair wasn't compared. In the check's La₂O₃ on GaN, the barrier for holes is 0.97 eV below one group's measured value. Nitrogen moves the valence edge, and this design may miss by another amount.", "quench_ps": 13.8, "partly_crystallised": false, "strongest_bragg_peak_of_the_cations": 0.33, "barriers_ev": {"electrons": 1.508, "holes": -0.232}, "r2scan_gap_at_one_k_point_ev": 1.434, "largest_force_left_ev_angstrom": 0.188, "structure_from_learned_potential": {"lattice_angstrom": [[9.567, 5.524, 0.0], [-9.567, 5.524, 0.0], [0.0, 0.0, 47.007]], "sites_fractional": [["Ga", 0.9907, 0.5015, 0.5977], ["Ga", 0.1842, 0.8259, 0.597], ["Ga", 0.0114, 0.0028, 0.5974], ["Ga", 0.1739, 0.3476, 0.6005], ["Ga", 0.3374, 0.6792, 0.595], ["Ga", 0.3319, 0.1634, 0.5997], ["Ga", 0.5001, 0.493, 0.6003], ["Ga", 0.6735, 0.8339, 0.5958], ["Ga", 0.4814, 0.9774, 0.5962], ["Ga", 0.6609, 0.3222, 0.5989], ["Ga", 0.8473, 0.6608, 0.5906], ["Ga", 0.8337, 0.1616, 0.5962], ["N", 0.1602, 0.6538, 0.5809], ["N", 0.3318, 0.002, 0.5818], ["N", 0.1726, 0.1775, 0.5847], ["N", 0.3429, 0.5091, 0.5846], ["N", 0.5107, 0.8319, 0.5812], ["N", 0.4992, 0.3285, 0.5842], ["N", 0.6749, 0.6635, 0.5853], ["N", 0.8406, 0.9993, 0.5828], ["N", 0.659, 0.1534, 0.5853], ["N", 0.8223, 0.4847, 0.5811], ["N", 0.0134, 0.832, 0.5839], ["N", 0.9986, 0.3343, 0.5856], ["Ga", 0.1655, 0.665, 0.5405], ["Ga", 0.3331, 0.0014, 0.5412], ["Ga", 0.1688, 0.1696, 0.5428], ["Ga", 0.3345, 0.5007, 0.5425], ["Ga", 0.5013, 0.8334, 0.5404], ["Ga", 0.4996, 0.3322, 0.5427], ["Ga", 0.6655, 0.6653, 0.5418], ["Ga", 0.8345, 0.0002, 0.5415], ["Ga", 0.6653, 0.165, 0.5424], ["Ga", 0.8319, 0.4962, 0.5402], ["Ga", 0.0036, 0.8353, 0.5414], ["Ga", 0.0012, 0.3342, 0.5427], ["N", 0.0, 0.5, 0.528], ["N", 0.1667, 0.8333, 0.528], ["N", 0.0, 0.0, 0.528], ["N", 0.1667, 0.3333, 0.528], ["N", 0.3333, 0.6667, 0.528], ["N", 0.3333, 0.1667, 0.528], ["N", 0.5, 0.5, 0.528], ["N", 0.6667, 0.8333, 0.528], ["N", 0.5, 0.0, 0.528], ["N", 0.6667, 0.3333, 0.528], ["N", 0.8333, 0.6667, 0.528], ["N", 0.8333, 0.1667, 0.528], ["Ga", 0.0, 0.5, 0.4864], ["Ga", 0.1667, 0.8333, 0.4864], ["Ga", 0.0, 0.0, 0.4864], ["Ga", 0.1667, 0.3333, 0.4864], ["Ga", 0.3333, 0.6667, 0.4864], ["Ga", 0.3333, 0.1667, 0.4864], ["Ga", 0.5, 0.5, 0.4864], ["Ga", 0.6667, 0.8333, 0.4864], ["Ga", 0.5, 0.0, 0.4864], ["Ga", 0.6667, 0.3333, 0.4864], ["Ga", 0.8333, 0.6667, 0.4864], ["Ga", 0.8333, 0.1667, 0.4864], ["N", 0.1667, 0.6667, 0.4728], ["N", 0.3333, 1.0, 0.4728], ["N", 0.1667, 0.1667, 0.4728], ["N", 0.3333, 0.5, 0.4728], ["N", 0.5, 0.8333, 0.4728], ["N", 0.5, 0.3333, 0.4728], ["N", 0.6667, 0.6667, 0.4728], ["N", 0.8333, 1.0, 0.4728], ["N", 0.6667, 0.1667, 0.4728], ["N", 0.8333, 0.5, 0.4728], ["N", 0.0, 0.8333, 0.4728], ["N", 1.0, 0.3333, 0.4728], ["Ga", 0.1667, 0.6667, 0.4311], ["Ga", 0.3333, 1.0, 0.4311], ["Ga", 0.1667, 0.1667, 0.4311], ["Ga", 0.3333, 0.5, 0.4311], ["Ga", 0.5, 0.8333, 0.4311], ["Ga", 0.5, 0.3333, 0.4311], ["Ga", 0.6667, 0.6667, 0.4311], ["Ga", 0.8333, 1.0, 0.4311], ["Ga", 0.6667, 0.1667, 0.4311], ["Ga", 0.8333, 0.5, 0.4311], ["Ga", 0.0, 0.8333, 0.4311], ["Ga", 1.0, 0.3333, 0.4311], ["N", 0.0, 0.5, 0.4175], ["N", 0.1667, 0.8333, 0.4175], ["N", 0.0, 0.0, 0.4175], ["N", 0.1667, 0.3333, 0.4175], ["N", 0.3333, 0.6667, 0.4175], ["N", 0.3333, 0.1667, 0.4175], ["N", 0.5, 0.5, 0.4175], ["N", 0.6667, 0.8333, 0.4175], ["N", 0.5, 0.0, 0.4175], ["N", 0.6667, 0.3333, 0.4175], ["N", 0.8333, 0.6667, 0.4175], ["N", 0.8333, 0.1667, 0.4175], ["Ga", 0.0, 0.5, 0.3759], ["Ga", 0.1667, 0.8333, 0.3759], ["Ga", 0.0, 0.0, 0.3759], ["Ga", 0.1667, 0.3333, 0.3759], ["Ga", 0.3333, 0.6667, 0.3759], ["Ga", 0.3333, 0.1667, 0.3759], ["Ga", 0.5, 0.5, 0.3759], ["Ga", 0.6667, 0.8333, 0.3759], ["Ga", 0.5, 0.0, 0.3759], ["Ga", 0.6667, 0.3333, 0.3759], ["Ga", 0.8333, 0.6667, 0.3759], ["Ga", 0.8333, 0.1667, 0.3759], ["N", 0.1667, 0.6667, 0.3623], ["N", 0.3333, 1.0, 0.3623], ["N", 0.1667, 0.1667, 0.3623], ["N", 0.3333, 0.5, 0.3623], ["N", 0.5, 0.8333, 0.3623], ["N", 0.5, 0.3333, 0.3623], ["N", 0.6667, 0.6667, 0.3623], ["N", 0.8333, 1.0, 0.3623], ["N", 0.6667, 0.1667, 0.3623], ["N", 0.8333, 0.5, 0.3623], ["N", 0.0, 0.8333, 0.3623], ["N", 1.0, 0.3333, 0.3623], ["H", 0.3333, 1.0, 0.3406], ["H", 0.1667, 0.1667, 0.3406], ["H", 0.3333, 0.5, 0.3406], ["H", 0.5, 0.8333, 0.3406], ["H", 0.6667, 0.6667, 0.3406], ["H", 0.6667, 0.1667, 0.3406], ["H", 0.8333, 0.5, 0.3406], ["H", 0.0, 0.8333, 0.3406], ["H", 1.0, 0.3333, 0.3406], ["Ga", 0.0033, 0.5074, 0.0034], ["Ga", 0.1676, 0.8347, 0.9995], ["Ga", 0.0017, 0.0057, 0.9967], ["Ga", 0.1638, 0.3351, 0.0027], ["Ga", 0.3393, 0.6634, 0.0002], ["Ga", 0.3438, 0.1956, 0.0008], ["Ga", 0.4937, 0.4885, 0.0012], ["Ga", 0.6694, 0.8296, 0.9984], ["Ga", 0.504, 0.0033, 0.9983], ["Ga", 0.6728, 0.3363, 0.0005], ["Ga", 0.8362, 0.6694, 0.0004], ["Ga", 0.8322, 0.1665, 0.0033], ["N", 0.175, 0.6723, 0.0136], ["N", 0.3346, 0.0112, 0.0099], ["N", 0.1661, 0.1687, 0.0132], ["N", 0.3322, 0.4978, 0.0156], ["N", 0.5033, 0.8351, 0.0124], ["N", 0.512, 0.3364, 0.017], ["N", 0.6633, 0.6604, 0.0126], ["N", 0.8349, 0.9996, 0.0136], ["N", 0.6664, 0.1671, 0.014], ["N", 0.8363, 0.5047, 0.0146], ["N", 0.0027, 0.8399, 0.0126], ["N", 0.9981, 0.3365, 0.015], ["Ga", 0.1688, 0.668, 0.0555], ["Ga", 0.334, 0.0019, 0.0541], ["Ga", 0.166, 0.1657, 0.0553], ["Ga", 0.3337, 0.5002, 0.0563], ["Ga", 0.501, 0.8338, 0.0545], ["Ga", 0.5015, 0.3337, 0.0569], ["Ga", 0.6659, 0.6657, 0.0548], ["Ga", 0.8338, 0.9991, 0.0551], ["Ga", 0.6659, 0.1667, 0.0555], ["Ga", 0.8327, 0.5003, 0.0559], ["Ga", 0.0005, 0.8349, 0.0547], ["Ga", 0.9998, 0.3336, 0.0564], ["N", 0.0, 0.5, 0.0689], ["N", 0.1667, 0.8333, 0.0689], ["N", 0.0, 0.0, 0.0689], ["N", 0.1667, 0.3333, 0.0689], ["N", 0.3333, 0.6667, 0.0689], ["N", 0.3333, 0.1667, 0.0689], ["N", 0.5, 0.5, 0.0689], ["N", 0.6667, 0.8333, 0.0689], ["N", 0.5, 0.0, 0.0689], ["N", 0.6667, 0.3333, 0.0689], ["N", 0.8333, 0.6667, 0.0689], ["N", 0.8333, 0.1667, 0.0689], ["Ga", 0.0, 0.5, 0.1105], ["Ga", 0.1667, 0.8333, 0.1105], ["Ga", 0.0, 0.0, 0.1105], ["Ga", 0.1667, 0.3333, 0.1105], ["Ga", 0.3333, 0.6667, 0.1105], ["Ga", 0.3333, 0.1667, 0.1105], ["Ga", 0.5, 0.5, 0.1105], ["Ga", 0.6667, 0.8333, 0.1105], ["Ga", 0.5, 0.0, 0.1105], ["Ga", 0.6667, 0.3333, 0.1105], ["Ga", 0.8333, 0.6667, 0.1105], ["Ga", 0.8333, 0.1667, 0.1105], ["N", 0.1667, 0.6667, 0.1241], ["N", 0.3333, 1.0, 0.1241], ["N", 0.1667, 0.1667, 0.1241], ["N", 0.3333, 0.5, 0.1241], ["N", 0.5, 0.8333, 0.1241], ["N", 0.5, 0.3333, 0.1241], ["N", 0.6667, 0.6667, 0.1241], ["N", 0.8333, 1.0, 0.1241], ["N", 0.6667, 0.1667, 0.1241], ["N", 0.8333, 0.5, 0.1241], ["N", 0.0, 0.8333, 0.1241], ["N", 1.0, 0.3333, 0.1241], ["Ga", 0.1667, 0.6667, 0.1658], ["Ga", 0.3333, 1.0, 0.1658], ["Ga", 0.1667, 0.1667, 0.1658], ["Ga", 0.3333, 0.5, 0.1658], ["Ga", 0.5, 0.8333, 0.1658], ["Ga", 0.5, 0.3333, 0.1658], ["Ga", 0.6667, 0.6667, 0.1658], ["Ga", 0.8333, 1.0, 0.1658], ["Ga", 0.6667, 0.1667, 0.1658], ["Ga", 0.8333, 0.5, 0.1658], ["Ga", 0.0, 0.8333, 0.1658], ["Ga", 1.0, 0.3333, 0.1658], ["N", 0.0, 0.5, 0.1794], ["N", 0.1667, 0.8333, 0.1794], ["N", 0.0, 0.0, 0.1794], ["N", 0.1667, 0.3333, 0.1794], ["N", 0.3333, 0.6667, 0.1794], ["N", 0.3333, 0.1667, 0.1794], ["N", 0.5, 0.5, 0.1794], ["N", 0.6667, 0.8333, 0.1794], ["N", 0.5, 0.0, 0.1794], ["N", 0.6667, 0.3333, 0.1794], ["N", 0.8333, 0.6667, 0.1794], ["N", 0.8333, 0.1667, 0.1794], ["Ga", 0.0, 0.5, 0.221], ["Ga", 0.1667, 0.8333, 0.221], ["Ga", 0.0, 0.0, 0.221], ["Ga", 0.1667, 0.3333, 0.221], ["Ga", 0.3333, 0.6667, 0.221], ["Ga", 0.3333, 0.1667, 0.221], ["Ga", 0.5, 0.5, 0.221], ["Ga", 0.6667, 0.8333, 0.221], ["Ga", 0.5, 0.0, 0.221], ["Ga", 0.6667, 0.3333, 0.221], ["Ga", 0.8333, 0.6667, 0.221], ["Ga", 0.8333, 0.1667, 0.221], ["N", 0.1667, 0.6667, 0.2346], ["N", 0.3333, 1.0, 0.2346], ["N", 0.1667, 0.1667, 0.2346], ["N", 0.3333, 0.5, 0.2346], ["N", 0.5, 0.8333, 0.2346], ["N", 0.5, 0.3333, 0.2346], ["N", 0.6667, 0.6667, 0.2346], ["N", 0.8333, 1.0, 0.2346], ["N", 0.6667, 0.1667, 0.2346], ["N", 0.8333, 0.5, 0.2346], ["N", 0.0, 0.8333, 0.2346], ["N", 1.0, 0.3333, 0.2346], ["H", 0.3333, 1.0, 0.2563], ["H", 0.1667, 0.1667, 0.2563], ["H", 0.3333, 0.5, 0.2563], ["H", 0.5, 0.8333, 0.2563], ["H", 0.6667, 0.6667, 0.2563], ["H", 0.6667, 0.1667, 0.2563], ["H", 0.8333, 0.5, 0.2563], ["H", 0.0, 0.8333, 0.2563], ["H", 1.0, 0.3333, 0.2563], ["La", 0.5267, 0.7123, 0.7805], ["O", 0.349, 0.013, 0.8512], ["O", 0.3659, 0.6433, 0.8162], ["N", 0.5171, 0.4777, 0.6404], ["Al", 0.3421, 0.7955, 0.7249], ["La", 0.2656, 0.1208, 0.7229], ["O", 0.9987, 0.0392, 0.9574], ["O", 0.5039, 0.0028, 0.9592], ["La", 0.9431, 0.8359, 0.7214], ["N", 0.3365, 0.1484, 0.6402], ["N", 0.249, 0.7213, 0.8621], ["O", 0.8577, 0.2045, 0.8043], ["O", 0.1799, 0.2102, 0.6845], ["O", 0.0846, 0.4644, 0.8294], ["Al", 0.8312, 0.0151, 0.9478], ["O", 0.1243, 0.7078, 0.8017], ["O", 0.0369, 0.3587, 0.7518], ["O", 0.7573, 0.8099, 0.7491], ["N", 0.3292, 0.8191, 0.6243], ["Al", 0.0048, 0.6586, 0.9457], ["O", 0.4928, 0.2551, 0.9181], ["O", 0.1573, 0.8065, 0.9598], ["O", 0.7445, 0.844, 0.8107], ["O", 0.756, 0.0221, 0.9151], ["La", 0.3831, 0.5615, 0.864], ["O", 0.4463, 0.2586, 0.7553], ["N", 0.3662, 0.7513, 0.6881], ["Al", 0.8323, 0.455, 0.6576], ["N", 0.6662, 0.3088, 0.6411], ["Al", 0.8486, 0.993, 0.6475], ["La", 0.4111, 0.2354, 0.8706], ["O", 0.6324, 0.5558, 0.9298], ["O", 0.867, 0.3355, 0.6775], ["N", 0.3615, 0.4699, 0.7431], ["La", 0.6202, 0.8569, 0.7028], ["O", 0.6142, 0.0606, 0.6806], ["La", 0.754, 0.9102, 0.8677], ["Al", 0.991, 0.3515, 0.9514], ["O", 0.7673, 0.4738, 0.8103], ["O", 0.8689, 0.6836, 0.9609], ["O", 0.8217, 0.135, 0.637], ["O", 0.7524, 0.3589, 0.7434], ["O", 0.295, 0.4418, 0.9122], ["La", 0.9788, 0.2041, 0.7045], ["Al", 0.5531, 0.3872, 0.9445], ["Al", 0.7274, 0.1925, 0.6585], ["O", 0.9536, 0.1332, 0.8659], ["N", 0.7478, 0.3438, 0.8774], ["Al", 0.4033, 0.8998, 0.8674], ["O", 0.4973, 0.2581, 0.8239], ["O", 0.8494, 0.9672, 0.6847], ["O", 0.0308, 0.0651, 0.7372], ["N", 0.1988, 0.6554, 0.7452], ["O", 0.165, 0.9226, 0.761], ["O", 0.5828, 0.9732, 0.8579], ["Al", 0.7639, 0.7305, 0.9387], ["La", 0.8632, 0.0338, 0.7711], ["La", 0.6258, 0.474, 0.7289], ["La", 0.5025, 0.8134, 0.9303], ["La", 0.3762, 0.9625, 0.6684], ["N", 0.0056, 0.9985, 0.6367], ["La", 0.9954, 0.4799, 0.8766], ["O", 0.2482, 0.2455, 0.7936], ["O", 0.6107, 0.6359, 0.6947], ["La", 0.692, 0.2012, 0.9173], ["O", 0.3696, 0.9722, 0.7209], ["O", 0.2025, 0.423, 0.6376], ["La", 0.5832, 0.1149, 0.7453], ["O", 0.5008, 0.8461, 0.7448], ["N", 0.4065, 0.3677, 0.9673], ["La", 0.359, 0.4556, 0.6811], ["Al", 0.1215, 0.745, 0.7642], ["O", 0.4826, 0.3153, 0.6916], ["La", 0.3178, 0.0261, 0.9377], ["Al", 0.5955, 0.4371, 0.8171], ["La", 0.9309, 0.4355, 0.7876], ["O", 0.1508, 0.4559, 0.701], ["O", 0.5513, 0.7338, 0.8893], ["Al", 0.3806, 0.3658, 0.7712], ["O", 0.4175, 0.951, 0.9045], ["N", 0.9345, 0.6573, 0.7531], ["Al", 0.2145, 0.6513, 0.8251], ["O", 0.9953, 0.5056, 0.963], ["O", 0.6678, 0.3414, 0.9615], ["La", 0.7276, 0.6651, 0.6534], ["O", 0.8395, 0.8013, 0.905], ["O", 0.3659, 0.6259, 0.9623], ["N", 0.9681, 0.5759, 0.6338], ["O", 0.9117, 0.6853, 0.851], ["La", 0.7401, 0.5638, 0.8837], ["O", 0.0754, 0.9626, 0.8263], ["O", 0.5591, 0.4976, 0.8501], ["La", 0.9547, 0.5024, 0.7194], ["La", 0.3012, 0.056, 0.8008], ["La", 0.6565, 0.1697, 0.8299], ["Al", 0.3172, 0.4561, 0.9488], ["La", 0.8932, 0.7467, 0.8046], ["O", 0.9927, 0.6414, 0.9091], ["La", 0.0837, 0.2346, 0.8257], ["O", 0.1431, 0.353, 0.963], ["O", 0.773, 0.0825, 0.7346], ["O", 0.69, 0.8436, 0.636], ["La", 0.1066, 0.8621, 0.8694], ["La", 0.0994, 0.2046, 0.904], ["O", 0.9674, 0.3321, 0.9152], ["Al", 0.4991, 0.3068, 0.6529], ["O", 0.207, 0.0674, 0.8997], ["O", 0.8179, 0.5562, 0.6865], ["N", 0.7031, 0.836, 0.959], ["O", 0.2451, 0.305, 0.862], ["Al", 0.1615, 0.078, 0.6586], ["O", 0.5192, 0.0529, 0.7914], ["O", 0.849, 0.182, 0.963], ["Al", 0.2075, 0.4905, 0.7386], ["O", 0.1549, 0.9533, 0.685], ["O", 0.539, 0.498, 0.7883], ["La", 0.1798, 0.5997, 0.656]]}, "structure_after_r2scan": {"lattice_angstrom": [[9.567, 5.524, 0.0], [-9.567, 5.524, 0.0], [0.0, 0.0, 47.007]], "sites_fractional": [["Ga", 0.9879, 0.5014, 0.5958], ["Ga", 0.1828, 0.8275, 0.5967], ["Ga", 0.0097, 0.0021, 0.5965], ["Ga", 0.1732, 0.351, 0.6001], ["Ga", 0.3341, 0.6772, 0.596], ["Ga", 0.3316, 0.1654, 0.5989], ["Ga", 0.503, 0.4973, 0.6009], ["Ga", 0.6714, 0.8303, 0.5948], ["Ga", 0.4802, 0.9767, 0.5959], ["Ga", 0.6584, 0.3228, 0.5976], ["Ga", 0.8553, 0.6563, 0.596], ["Ga", 0.8323, 0.1611, 0.5952], ["N", 0.1595, 0.6544, 0.5808], ["N", 0.3322, 0.0033, 0.5815], ["N", 0.1714, 0.1791, 0.5844], ["N", 0.3432, 0.5098, 0.5846], ["N", 0.5072, 0.8296, 0.5812], ["N", 0.4977, 0.331, 0.584], ["N", 0.6792, 0.6628, 0.5858], ["N", 0.8381, 0.9985, 0.5823], ["N", 0.6577, 0.153, 0.585], ["N", 0.8194, 0.4822, 0.5799], ["N", 0.0123, 0.8318, 0.5839], ["N", 0.9976, 0.3345, 0.5851], ["Ga", 0.1658, 0.6654, 0.5405], ["Ga", 0.3329, 0.0014, 0.5411], ["Ga", 0.1686, 0.1698, 0.5428], ["Ga", 0.3352, 0.5012, 0.5428], ["Ga", 0.5008, 0.833, 0.5406], ["Ga", 0.4994, 0.333, 0.5427], ["Ga", 0.6678, 0.6644, 0.5429], ["Ga", 0.8342, 0.9998, 0.5413], ["Ga", 0.6647, 0.1651, 0.5424], ["Ga", 0.8313, 0.4976, 0.5401], ["Ga", 0.0021, 0.8334, 0.5421], ["Ga", 0.001, 0.3344, 0.5425], ["N", 0.0, 0.5, 0.528], ["N", 0.1667, 0.8333, 0.528], ["N", 0.0, 0.0, 0.528], ["N", 0.1667, 0.3333, 0.528], ["N", 0.3333, 0.6667, 0.528], ["N", 0.3333, 0.1667, 0.528], ["N", 0.5, 0.5, 0.528], ["N", 0.6667, 0.8333, 0.528], ["N", 0.5, 0.0, 0.528], ["N", 0.6667, 0.3333, 0.528], ["N", 0.8333, 0.6667, 0.528], ["N", 0.8333, 0.1667, 0.528], ["Ga", 0.0, 0.5, 0.4864], ["Ga", 0.1667, 0.8333, 0.4864], ["Ga", 0.0, 0.0, 0.4864], ["Ga", 0.1667, 0.3333, 0.4864], ["Ga", 0.3333, 0.6667, 0.4864], ["Ga", 0.3333, 0.1667, 0.4864], ["Ga", 0.5, 0.5, 0.4864], ["Ga", 0.6667, 0.8333, 0.4864], ["Ga", 0.5, 0.0, 0.4864], ["Ga", 0.6667, 0.3333, 0.4864], ["Ga", 0.8333, 0.6667, 0.4864], ["Ga", 0.8333, 0.1667, 0.4864], ["N", 0.1667, 0.6667, 0.4728], ["N", 0.3333, 1.0, 0.4728], ["N", 0.1667, 0.1667, 0.4728], ["N", 0.3333, 0.5, 0.4728], ["N", 0.5, 0.8333, 0.4728], ["N", 0.5, 0.3333, 0.4728], ["N", 0.6667, 0.6667, 0.4728], ["N", 0.8333, 1.0, 0.4728], ["N", 0.6667, 0.1667, 0.4728], ["N", 0.8333, 0.5, 0.4728], ["N", 0.0, 0.8333, 0.4728], ["N", 1.0, 0.3333, 0.4728], ["Ga", 0.1667, 0.6667, 0.4311], ["Ga", 0.3333, 1.0, 0.4311], ["Ga", 0.1667, 0.1667, 0.4311], ["Ga", 0.3333, 0.5, 0.4311], ["Ga", 0.5, 0.8333, 0.4311], ["Ga", 0.5, 0.3333, 0.4311], ["Ga", 0.6667, 0.6667, 0.4311], ["Ga", 0.8333, 1.0, 0.4311], ["Ga", 0.6667, 0.1667, 0.4311], ["Ga", 0.8333, 0.5, 0.4311], ["Ga", 0.0, 0.8333, 0.4311], ["Ga", 1.0, 0.3333, 0.4311], ["N", 0.0, 0.5, 0.4175], ["N", 0.1667, 0.8333, 0.4175], ["N", 0.0, 0.0, 0.4175], ["N", 0.1667, 0.3333, 0.4175], ["N", 0.3333, 0.6667, 0.4175], ["N", 0.3333, 0.1667, 0.4175], ["N", 0.5, 0.5, 0.4175], ["N", 0.6667, 0.8333, 0.4175], ["N", 0.5, 0.0, 0.4175], ["N", 0.6667, 0.3333, 0.4175], ["N", 0.8333, 0.6667, 0.4175], ["N", 0.8333, 0.1667, 0.4175], ["Ga", 0.0, 0.5, 0.3759], ["Ga", 0.1667, 0.8333, 0.3759], ["Ga", 0.0, 0.0, 0.3759], ["Ga", 0.1667, 0.3333, 0.3759], ["Ga", 0.3333, 0.6667, 0.3759], ["Ga", 0.3333, 0.1667, 0.3759], ["Ga", 0.5, 0.5, 0.3759], ["Ga", 0.6667, 0.8333, 0.3759], ["Ga", 0.5, 0.0, 0.3759], ["Ga", 0.6667, 0.3333, 0.3759], ["Ga", 0.8333, 0.6667, 0.3759], ["Ga", 0.8333, 0.1667, 0.3759], ["N", 0.1667, 0.6667, 0.3623], ["N", 0.3333, 1.0, 0.3623], ["N", 0.1667, 0.1667, 0.3623], ["N", 0.3333, 0.5, 0.3623], ["N", 0.5, 0.8333, 0.3623], ["N", 0.5, 0.3333, 0.3623], ["N", 0.6667, 0.6667, 0.3623], ["N", 0.8333, 1.0, 0.3623], ["N", 0.6667, 0.1667, 0.3623], ["N", 0.8333, 0.5, 0.3623], ["N", 0.0, 0.8333, 0.3623], ["N", 1.0, 0.3333, 0.3623], ["H", 0.3333, 1.0, 0.3406], ["H", 0.1667, 0.1667, 0.3406], ["H", 0.3333, 0.5, 0.3406], ["H", 0.5, 0.8333, 0.3406], ["H", 0.6667, 0.6667, 0.3406], ["H", 0.6667, 0.1667, 0.3406], ["H", 0.8333, 0.5, 0.3406], ["H", 0.0, 0.8333, 0.3406], ["H", 1.0, 0.3333, 0.3406], ["Ga", 0.0008, 0.5082, 0.0036], ["Ga", 0.1647, 0.835, 0.9999], ["Ga", 0.9973, 0.0051, 0.9969], ["Ga", 0.1603, 0.3353, 0.0021], ["Ga", 0.3357, 0.6629, 0.9999], ["Ga", 0.3405, 0.1964, 0.001], ["Ga", 0.4899, 0.4885, 0.0009], ["Ga", 0.6655, 0.8286, 0.998], ["Ga", 0.5007, 0.0053, 0.9979], ["Ga", 0.67, 0.3371, 0.0001], ["Ga", 0.8325, 0.67, 0.0002], ["Ga", 0.8295, 0.1674, 0.0033], ["N", 0.1727, 0.6724, 0.0139], ["N", 0.3317, 0.0119, 0.0104], ["N", 0.1628, 0.1691, 0.0131], ["N", 0.3289, 0.4975, 0.0155], ["N", 0.4999, 0.8357, 0.0122], ["N", 0.5094, 0.337, 0.0169], ["N", 0.6602, 0.6603, 0.0127], ["N", 0.8313, 0.9997, 0.0137], ["N", 0.6639, 0.1682, 0.014], ["N", 0.8336, 0.5055, 0.0146], ["N", 0.9994, 0.8398, 0.0129], ["N", 0.9958, 0.3373, 0.0151], ["Ga", 0.1687, 0.668, 0.0555], ["Ga", 0.3337, 0.0022, 0.054], ["Ga", 0.1654, 0.1659, 0.0551], ["Ga", 0.3332, 0.5001, 0.0561], ["Ga", 0.5006, 0.834, 0.0542], ["Ga", 0.5016, 0.3339, 0.0568], ["Ga", 0.6655, 0.6656, 0.0547], ["Ga", 0.8332, 0.999, 0.055], ["Ga", 0.6654, 0.1668, 0.0553], ["Ga", 0.8322, 0.5005, 0.0557], ["Ga", 0.9998, 0.8348, 0.0547], ["Ga", 0.9996, 0.3338, 0.0563], ["N", 0.0, 0.5, 0.0689], ["N", 0.1667, 0.8333, 0.0689], ["N", 0.0, 0.0, 0.0689], ["N", 0.1667, 0.3333, 0.0689], ["N", 0.3333, 0.6667, 0.0689], ["N", 0.3333, 0.1667, 0.0689], ["N", 0.5, 0.5, 0.0689], ["N", 0.6667, 0.8333, 0.0689], ["N", 0.5, 0.0, 0.0689], ["N", 0.6667, 0.3333, 0.0689], ["N", 0.8333, 0.6667, 0.0689], ["N", 0.8333, 0.1667, 0.0689], ["Ga", 0.0, 0.5, 0.1105], ["Ga", 0.1667, 0.8333, 0.1105], ["Ga", 0.0, 0.0, 0.1105], ["Ga", 0.1667, 0.3333, 0.1105], ["Ga", 0.3333, 0.6667, 0.1105], ["Ga", 0.3333, 0.1667, 0.1105], ["Ga", 0.5, 0.5, 0.1105], ["Ga", 0.6667, 0.8333, 0.1105], ["Ga", 0.5, 0.0, 0.1105], ["Ga", 0.6667, 0.3333, 0.1105], ["Ga", 0.8333, 0.6667, 0.1105], ["Ga", 0.8333, 0.1667, 0.1105], ["N", 0.1667, 0.6667, 0.1241], ["N", 0.3333, 1.0, 0.1241], ["N", 0.1667, 0.1667, 0.1241], ["N", 0.3333, 0.5, 0.1241], ["N", 0.5, 0.8333, 0.1241], ["N", 0.5, 0.3333, 0.1241], ["N", 0.6667, 0.6667, 0.1241], ["N", 0.8333, 1.0, 0.1241], ["N", 0.6667, 0.1667, 0.1241], ["N", 0.8333, 0.5, 0.1241], ["N", 0.0, 0.8333, 0.1241], ["N", 1.0, 0.3333, 0.1241], ["Ga", 0.1667, 0.6667, 0.1658], ["Ga", 0.3333, 1.0, 0.1658], ["Ga", 0.1667, 0.1667, 0.1658], ["Ga", 0.3333, 0.5, 0.1658], ["Ga", 0.5, 0.8333, 0.1658], ["Ga", 0.5, 0.3333, 0.1658], ["Ga", 0.6667, 0.6667, 0.1658], ["Ga", 0.8333, 1.0, 0.1658], ["Ga", 0.6667, 0.1667, 0.1658], ["Ga", 0.8333, 0.5, 0.1658], ["Ga", 0.0, 0.8333, 0.1658], ["Ga", 1.0, 0.3333, 0.1658], ["N", 0.0, 0.5, 0.1794], ["N", 0.1667, 0.8333, 0.1794], ["N", 0.0, 0.0, 0.1794], ["N", 0.1667, 0.3333, 0.1794], ["N", 0.3333, 0.6667, 0.1794], ["N", 0.3333, 0.1667, 0.1794], ["N", 0.5, 0.5, 0.1794], ["N", 0.6667, 0.8333, 0.1794], ["N", 0.5, 0.0, 0.1794], ["N", 0.6667, 0.3333, 0.1794], ["N", 0.8333, 0.6667, 0.1794], ["N", 0.8333, 0.1667, 0.1794], ["Ga", 0.0, 0.5, 0.221], ["Ga", 0.1667, 0.8333, 0.221], ["Ga", 0.0, 0.0, 0.221], ["Ga", 0.1667, 0.3333, 0.221], ["Ga", 0.3333, 0.6667, 0.221], ["Ga", 0.3333, 0.1667, 0.221], ["Ga", 0.5, 0.5, 0.221], ["Ga", 0.6667, 0.8333, 0.221], ["Ga", 0.5, 0.0, 0.221], ["Ga", 0.6667, 0.3333, 0.221], ["Ga", 0.8333, 0.6667, 0.221], ["Ga", 0.8333, 0.1667, 0.221], ["N", 0.1667, 0.6667, 0.2346], ["N", 0.3333, 1.0, 0.2346], ["N", 0.1667, 0.1667, 0.2346], ["N", 0.3333, 0.5, 0.2346], ["N", 0.5, 0.8333, 0.2346], ["N", 0.5, 0.3333, 0.2346], ["N", 0.6667, 0.6667, 0.2346], ["N", 0.8333, 1.0, 0.2346], ["N", 0.6667, 0.1667, 0.2346], ["N", 0.8333, 0.5, 0.2346], ["N", 0.0, 0.8333, 0.2346], ["N", 1.0, 0.3333, 0.2346], ["H", 0.3333, 1.0, 0.2563], ["H", 0.1667, 0.1667, 0.2563], ["H", 0.3333, 0.5, 0.2563], ["H", 0.5, 0.8333, 0.2563], ["H", 0.6667, 0.6667, 0.2563], ["H", 0.6667, 0.1667, 0.2563], ["H", 0.8333, 0.5, 0.2563], ["H", 0.0, 0.8333, 0.2563], ["H", 1.0, 0.3333, 0.2563], ["La", 0.5264, 0.7282, 0.7859], ["O", 0.3283, 0.0125, 0.8525], ["O", 0.3403, 0.6388, 0.8153], ["N", 0.517, 0.4863, 0.6415], ["Al", 0.3311, 0.788, 0.7249], ["La", 0.2514, 0.115, 0.7213], ["O", 0.9902, 0.0378, 0.958], ["O", 0.497, 0.0072, 0.959], ["La", 0.9098, 0.8252, 0.7252], ["N", 0.3357, 0.1522, 0.6392], ["N", 0.2284, 0.7183, 0.8614], ["O", 0.8199, 0.2054, 0.8025], ["O", 0.1751, 0.2146, 0.681], ["O", 0.0592, 0.4674, 0.8286], ["Al", 0.8231, 0.0143, 0.9486], ["O", 0.1095, 0.7128, 0.8002], ["O", 0.0163, 0.353, 0.7521], ["O", 0.7875, 0.8405, 0.7638], ["N", 0.3244, 0.8196, 0.6242], ["Al", 0.998, 0.6598, 0.9464], ["O", 0.4775, 0.2504, 0.9186], ["O", 0.1499, 0.8059, 0.9608], ["O", 0.6923, 0.7852, 0.8239], ["O", 0.7511, 0.0255, 0.916], ["La", 0.3622, 0.5644, 0.8642], ["O", 0.4184, 0.2462, 0.7572], ["N", 0.3603, 0.7467, 0.6878], ["Al", 0.8242, 0.4637, 0.655], ["N", 0.6603, 0.3134, 0.6394], ["Al", 0.8405, 0.9912, 0.6455], ["La", 0.3857, 0.2353, 0.8714], ["O", 0.6267, 0.553, 0.9293], ["O", 0.8706, 0.3483, 0.6728], ["N", 0.3271, 0.4392, 0.7377], ["La", 0.6097, 0.8692, 0.7022], ["O", 0.6126, 0.0662, 0.6772], ["La", 0.7356, 0.9085, 0.8682], ["Al", 0.9822, 0.3532, 0.9514], ["O", 0.7281, 0.4794, 0.8083], ["O", 0.8617, 0.6847, 0.9608], ["O", 0.8208, 0.1382, 0.636], ["O", 0.726, 0.3447, 0.7448], ["O", 0.2841, 0.4355, 0.9121], ["La", 0.9709, 0.201, 0.6979], ["Al", 0.545, 0.3857, 0.9442], ["Al", 0.7252, 0.201, 0.6557], ["O", 0.9275, 0.1397, 0.8648], ["N", 0.7209, 0.3402, 0.8766], ["Al", 0.3777, 0.8955, 0.8682], ["O", 0.4613, 0.2509, 0.8227], ["O", 0.8347, 0.9572, 0.6824], ["O", 0.023, 0.0709, 0.7312], ["N", 0.1783, 0.6491, 0.7429], ["O", 0.1402, 0.9148, 0.7587], ["O", 0.559, 0.9715, 0.8602], ["Al", 0.7564, 0.7284, 0.9377], ["La", 0.8978, 0.0923, 0.7674], ["La", 0.6021, 0.4596, 0.7322], ["La", 0.4907, 0.8161, 0.9308], ["La", 0.3726, 0.9654, 0.6676], ["N", 0.0006, 0.0011, 0.6356], ["La", 0.9751, 0.4886, 0.8757], ["O", 0.196, 0.2282, 0.7896], ["O", 0.6311, 0.6578, 0.7023], ["La", 0.6814, 0.2025, 0.9168], ["O", 0.3676, 0.9679, 0.7205], ["O", 0.1954, 0.4401, 0.6362], ["La", 0.5648, 0.1018, 0.7495], ["O", 0.4879, 0.8353, 0.7457], ["N", 0.4009, 0.3689, 0.9675], ["La", 0.348, 0.4586, 0.6829], ["Al", 0.1009, 0.7382, 0.7625], ["O", 0.4773, 0.3188, 0.6916], ["La", 0.301, 0.0267, 0.9377], ["Al", 0.5549, 0.4307, 0.8161], ["La", 0.8964, 0.4393, 0.7882], ["O", 0.1308, 0.452, 0.6999], ["O", 0.5332, 0.7279, 0.8908], ["Al", 0.341, 0.3514, 0.7695], ["O", 0.3821, 0.9343, 0.9055], ["N", 0.9109, 0.6429, 0.7528], ["Al", 0.1925, 0.6525, 0.8243], ["O", 0.9893, 0.5075, 0.9635], ["O", 0.6612, 0.3425, 0.9614], ["La", 0.7229, 0.677, 0.6574], ["O", 0.83, 0.7995, 0.9037], ["O", 0.3574, 0.624, 0.962], ["N", 0.9492, 0.5926, 0.6297], ["O", 0.9046, 0.6605, 0.8522], ["La", 0.7132, 0.5619, 0.8806], ["O", 0.0455, 0.9525, 0.8282], ["O", 0.5216, 0.4825, 0.8502], ["La", 0.9293, 0.4856, 0.7191], ["La", 0.2679, 0.0437, 0.8012], ["La", 0.6231, 0.1635, 0.8313], ["Al", 0.3092, 0.4537, 0.9484], ["La", 0.8713, 0.7496, 0.8049], ["O", 0.9897, 0.6503, 0.91], ["La", 0.0595, 0.2469, 0.8261], ["O", 0.135, 0.3533, 0.9626], ["O", 0.7635, 0.083, 0.732], ["O", 0.6817, 0.8442, 0.6345], ["La", 0.0809, 0.8553, 0.8719], ["La", 0.0754, 0.2053, 0.9031], ["O", 0.9527, 0.3386, 0.9154], ["Al", 0.4945, 0.3126, 0.6528], ["O", 0.1863, 0.0702, 0.901], ["O", 0.8167, 0.5585, 0.6852], ["N", 0.6952, 0.8332, 0.9587], ["O", 0.2181, 0.3067, 0.8614], ["Al", 0.1589, 0.0791, 0.6568], ["O", 0.4805, 0.0319, 0.794], ["O", 0.8441, 0.1829, 0.9634], ["Al", 0.1852, 0.4817, 0.7376], ["O", 0.1562, 0.9564, 0.6827], ["O", 0.4914, 0.4881, 0.7877], ["La", 0.165, 0.6064, 0.6568]]}, "definitions": "The barrier for holes is the channel's valence edge less the insulator's, and that for electrons is the insulator's conduction edge less the channel's. By our own rule, the glass's valence edge passes over one filled level for every 20 anions, which in oxides usually puts it 0.2 to 0.7 eV under the highest, and with nitrogen can put it further. Its conduction edge passes over up to as many empty levels that are spread over fewer than ten atoms.", "run_times": ["r²SCAN and HSE06 on the channel's crystal (4 atoms): 11 s on 16 vCPUs (Intel Xeon).", "melt, quench and vibrations of the glass with PET-MAD, 6 runs (104 atoms): 927 to 2,038 s each on 4 vCPUs (AMD EPYC, Intel Xeon).", "r²SCAN relaxation of the glass in the DFT code, 6 runs (104 atoms): 175 to 790 s each on 16 vCPUs (AMD EPYC, Intel Xeon).", "levels of the glass in the DFT code, once with HSE06 and twice with dielectric-dependent PBE0, 6 runs (104 atoms): 253 to 510 s each on 16 vCPUs (AMD EPYC, Intel Xeon).", "melt and quench of the insulator on the channel with PET-MAD, 10 runs (285 atoms): 691 to 1,553 s each on 16 vCPUs (AMD EPYC, Intel Xeon).", "r²SCAN relaxation of the stack in the DFT code, 10 runs (375 atoms): 500 to 1,918 s each on 16 vCPUs (AMD EPYC, Intel Xeon)."]}